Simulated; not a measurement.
{"formula": "CaCd4F10", "space_group": "I4/mmm", "property": "electric field gradients and quadrupole couplings", "method": {"name": "r²SCAN", "program": "dft", "known_error": "In our tests on 74 crystals, 83 quadrupole couplings of various elements lay typically 10% from the measured ones, and within 25% four times in five, though small ones can be far off."}, "notes": ["The gradients are for atoms at rest. Vzz is the tensor's principal value of largest size. A coupling is the size of eQVzz/h, for the isotope's tabulated quadrupole moment Q (Stone, IAEA, INDC(NDS)-0833, 2021). A site's number counts its element's sites in the structure's order.", "The remaining notes are on the crystal's structure and ground state.", "The gap of a halide in r²SCAN is typically 25 to 35% too narrow, by our tests."], "structure": {"cell": {"a": 3.818, "c": 26.994}, "sites": [["Ca", "2a", 0, 0, 0], ["Cd", "4e", 0, 0, 0.2002], ["Cd", "4e", 0, 0, 0.3994], ["F", "4d", 0, 0.5, 0.25], ["F", "8g", 0, 0.5, 0.0504], ["F", "8g", 0, 0.5, 0.1503]], "relaxed_in": "r²SCAN", "starting_structure": "a calculated one from the Alexandria database"}, "values": {"sites": {"Ca": {"Vzz_1e21_V_per_m2": -0.21, "asymmetry": 0.0, "Vzz_axis": "along c", "isotope": "43Ca", "quadrupole_coupling_size_MHz": 0.206, "highest_NQR_line_MHz": 0.044}, "Cd1": {"Vzz_1e21_V_per_m2": 0.097, "asymmetry": 0.0}, "Cd2": {"Vzz_1e21_V_per_m2": 0.107, "asymmetry": 0.0}, "F1": {"Vzz_1e21_V_per_m2": -0.106, "asymmetry": 0.0}, "F2": {"Vzz_1e21_V_per_m2": -2.36, "asymmetry": 0.77}, "F3": {"Vzz_1e21_V_per_m2": -0.141, "asymmetry": 0.11}}}, "ground_state": {"method": "r²SCAN", "program": "dft", "energy_above_hull_meV_per_atom": 1, "magnetic_order": "none"}, "run_times": {"this_property": ["r²SCAN single point with electric field gradients (15 atoms, 200 k-points): 21 s on 4 vCPUs (Intel Xeon)."]}}